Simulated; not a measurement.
{"formula": "Pr3Si2O7Cl3", "space_group": "P2_1", "property": "orbital make-up of the electronic states", "method": {"name": "r²SCAN, with Löwdin's projections of the states", "program": "our DFT code", "known_error": "In our tests on 61 crystals, our DFT code and VASP agreed within 0.05 eV on a centre and 1 point on a share nine times in ten, but another choice of orbitals often changes a share by 10 to 60% of itself, and typically moves a centre by 0.1 eV, or by 0.3 for an early metal's d and 0.7 for a metal's p."}, "notes": ["Our DFT code projects the states on free atoms' orbitals, made orthogonal by Löwdin's method, and our own script averages over energy, so counts and shares are approximate.", "A shell's centre is the mean energy of the middle 80% of its filled states, over all its element's atoms, and its marks are the means around their 10% and 90% points. Its count includes its share of the bonds, so a formally empty shell has one too.", "What a shell has below the lowest energy that is counted, as in the 2s bands of N, O and F, is left out, so its count can be short.", "Energies are from the valence-band top, and states are counted down to −12 eV. A shell may have gaps between its marks, so its centre is a mean and needn't be a level. Weight in a distant band can pull a mark far out, and the centre too.", "The shares of the highest filled and the lowest empty state are means over any states that are degenerate with them. Those within 0.3 eV can differ, since a flatter band nearby can outweigh that state.", "The rest of the states lies in shells that aren't named, such as most elements' outer s, or in no orbital, as between the atoms. Most metals' empty p shells aren't projected on, so their neighbours' counts and shares take in part of that weight.", "The d shell of Pr is wide enough to take in part of the neighbours' states, so its weight in the filled states can be too high.", "The remaining notes are on the crystal's structure and ground state.", "Pr is calculated as trivalent, with its 4f electrons held in the core, so their moment and levels are left out. Its PAW file is pslibrary's, regenerated with an added f projector that was set by agreement with VASP.", "Pr's filled 4f level can really lie above the anions' bands, and narrow the gap greatly.", "The gap in r²SCAN is usually too narrow, unless a real 4f level lies inside it."], "values": {"filled_shells": {"Pr 5d": {"electrons_per_atom": 1.2, "centre_eV": -2.43, "lower_mark_eV": -4.4, "upper_mark_eV": -0.8}, "Si 3p": {"electrons_per_atom": 0.9, "centre_eV": -3.91, "lower_mark_eV": -6.0, "upper_mark_eV": -2.1}, "O 2p": {"electrons_per_atom": 5.0, "centre_eV": -2.27, "lower_mark_eV": -4.9, "upper_mark_eV": -0.5}, "Cl 3p": {"electrons_per_atom": 5.4, "centre_eV": -1.41, "lower_mark_eV": -2.9, "upper_mark_eV": -0.3}}, "shares_within_0.3_eV_of_the_valence_band_top_percent": {"O 2p": 50, "Cl 3p": 47, "Pr 5d": 2, "Si 3p": 1, "the rest": 2}, "shares_within_0.3_eV_of_the_conduction_band_bottom_percent": {"Pr 5d": 85, "O 2p": 4, "Cl 3p": 2, "Si 3p": 1, "the rest": 9}, "shares_of_the_highest_filled_state_percent": {"O 2p": 53, "Cl 3p": 44, "Pr 5d": 1, "the rest": 2}, "shares_of_the_lowest_empty_state_percent": {"Pr 5d": 86, "O 2p": 4, "Cl 3p": 1, "Si 3p": 1, "the rest": 8}}, "structure": {"cell": {"a": 5.329, "b": 12.132, "c": 7.968, "beta": 110.73}, "sites": [["Pr", "2a", 0.1115, 0, 0.0802], ["Pr", "2a", 0.1755, 0.4775, 0.4697], ["Pr", "2a", 0.3562, 0.7539, 0.7977], ["Si", "2a", 0.2208, 0.1629, 0.4351], ["Si", "2a", 0.4303, 0.0507, 0.8166], ["O", "2a", 0.0445, 0.5943, 0.6925], ["O", "2a", 0.129, 0.289, 0.4026], ["O", "2a", 0.2238, 0.9479, 0.8035], ["O", "2a", 0.2559, 0.1224, 0.638], ["O", "2a", 0.2834, 0.5132, 0.1929], ["O", "2a", 0.4429, 0.112, -0.002], ["O", "2a", 0.47, 0.1253, 0.3759], ["Cl", "2a", 0.0152, 0.755, 0.0048], ["Cl", "2a", 0.2871, 0.8781, 0.4425], ["Cl", "2a", 0.3754, 0.3817, 0.8332]], "relaxed_in": "r²SCAN", "starting_structure": "a measured one from the Crystallography Open Database"}, "ground_state": {"method": "r²SCAN", "program": "our DFT code", "energy_above_hull_meV_per_atom": 1, "magnetic_order_without_4f_moments": "none"}, "run_times": {"this_property": ["Our DFT code, r²SCAN single point with density of states (30 atoms, 60 k-points, 440-point k-mesh for the density of states): 1.8 min on 16 vCPUs (AMD EPYC)."]}}